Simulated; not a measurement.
{"formula": "NaYO2", "space_group": "C2/c", "property": "Seebeck coefficient against doping and temperature", "of": {"carriers": "electrons"}, "method": {"name": "Boltzmann equation at a constant relaxation time, on HSE06's bands with spin–orbit coupling", "program": "The DFT code and BoltzTraP2 26.3.1", "known_error": "In our only tests with gaps over 1 eV in r²SCAN, on three oxides and TiCoSb, whose gaps reach 2.2 eV, it fell short of all 14 measured coefficients, typically by a third. Our tests had bands that were fitted to HSE06's levels at fewer k-points."}, "notes": ["Each mass is that of one parabolic band with as many electrons and the same conductivity or Seebeck coefficient.", "The values without an axis are for grains of all orientations side by side. In so low a symmetry the axes are the conductivity's principal ones, which are found anew at each doping and temperature.", "While one sign of carrier conducts, the coefficient depends on how the relaxation time changes with energy, and not on its length. The second set of values has scattering in proportion to the density of states, which in doped crystals missed measurements by more, nearly always falling short, and sometimes had the wrong sign.", "Doping only moves the Fermi level in the static crystal's bands, which is crude at 10²¹ per cm³. Phonon drag and polarons are left out, and whether the crystal can be so doped or so heated isn't calculated.", "The remaining notes are on the crystal's structure and ground state.", "The gap in r²SCAN is typically 20 to 30% too narrow, by our tests."], "caution": "Some of these results are doubtful; see the notes after them.", "values": {"net_doping_per_cm3": [1e+18, 1e+19, 1e+20, 1e+21], "seebeck_coefficient_microvolt_per_K": {"300 K": [-393, -206, -103, -54], "600 K": [-544, -353, -202, -100], "900 K": [-651, -455, -276, -134]}, "seebeck_coefficient_with_scattering_by_density_of_states_microvolt_per_K": {"300 K": [-338, -152, 4, -26], "600 K": [-430, -235, -64, -37], "900 K": [-506, -309, -128, -48]}, "seebeck_coefficient_by_axis_microvolt_per_K": {"best conducting": {"300 K": [-393, -206, -103, -51], "600 K": [-542, -350, -198, -97], "900 K": [-645, -449, -270, -133]}, "second": {"300 K": [-392, -205, -101, -57], "600 K": [-544, -352, -202, -104], "900 K": [-652, -457, -277, -137]}, "third": {"300 K": [-392, -206, -104, -54], "600 K": [-548, -357, -207, -99], "900 K": [-657, -461, -282, -131]}}, "conductivity_over_relaxation_time_1e18_per_ohm_m_s": {"300 K": [0.063, 0.62, 5.4, 37], "600 K": [0.054, 0.53, 4.7, 37], "900 K": [0.045, 0.44, 4.2, 35]}, "conductivity_over_relaxation_time_by_axis_1e18_per_ohm_m_s": {"best conducting": {"300 K": [0.071, 0.7, 6.1, 40], "600 K": [0.06, 0.59, 5.3, 39], "900 K": [0.049, 0.49, 4.6, 37]}, "second": {"300 K": [0.061, 0.6, 5.1, 37], "600 K": [0.051, 0.51, 4.5, 36], "900 K": [0.043, 0.43, 4.0, 35]}, "third": {"300 K": [0.058, 0.57, 4.9, 36], "600 K": [0.049, 0.49, 4.4, 35], "900 K": [0.042, 0.42, 4.0, 33]}}, "fermi_level_above_the_conduction_band_bottom_eV": {"300 K": [-0.05, 0.02, 0.14, 0.32], "600 K": [-0.17, -0.05, 0.1, 0.31], "900 K": [-0.34, -0.16, 0.03, 0.28]}, "conductivity_mass_in_electron_masses": {"300 K": [0.45, 0.45, 0.52, 0.75], "600 K": [0.53, 0.53, 0.59, 0.77], "900 K": [0.63, 0.63, 0.67, 0.81]}, "seebeck_mass_in_electron_masses": {"300 K": [0.46, 0.47, 0.8, 1.8], "600 K": [0.74, 0.77, 1.1, 1.8], "900 K": [1.1, 1.2, 1.3, 1.7]}, "highest_power_factor_over_relaxation_time_1e10_W_per_m_K2_s": {"300 K": 11, "600 K": 36, "900 K": 63}, "doping_at_that_power_factor_per_cm3": {"300 K": 7e+20, "600 K": 1e+21, "900 K": 1e+21}, "seebeck_coefficient_at_that_power_factor_microvolt_per_K": {"300 K": -64, "600 K": -102, "900 K": -134}, "with_a_coefficient_of_at_least_100_microvolt_per_K": {"highest_power_factor_over_relaxation_time_1e10_W_per_m_K2_s": {"300 K": 6.7}, "doping_at_that_power_factor_per_cm3": {"300 K": 1e+20}, "seebeck_coefficient_at_that_power_factor_microvolt_per_K": {"300 K": -100}}, "gap_of_these_bands_eV": 5.94}, "structure": {"cell": {"a": 6.62, "b": 13.194, "c": 5.931, "beta": 122.95}, "sites": [["Na", "4e", 0, 0.0557, 0.25], ["Na", "4e", 0, 0.8196, 0.25], ["Y", "4e", 0, 0.3068, 0.25], ["Y", "4e", 0, 0.5673, 0.25], ["O", "8f", 0.2072, 0.4366, 0.2082], ["O", "8f", 0.2294, 0.3119, 0.7096]], "relaxed_in": "r²SCAN", "starting_structure": "a measured one from the Crystallography Open Database"}, "ground_state": {"method": "r²SCAN", "program": "dft", "energy_above_hull_meV_per_atom": 0, "magnetic_order": "none"}, "notes_on_the_results": {"notes": ["HSE06's levels were calculated at every k-point. A rough fit to them, from r²SCAN's bands, served only to choose the first of those k-points.", "The bands have a gap of 5.94 eV, against a gap of 5.06 eV in r²SCAN with spin–orbit coupling.", "Within 0.3 eV of their bottom, the conduction bands have minima at Γ (one valley), at the zone-boundary point k = (0, 1, 0.5) (one valley, shared by 2 bands, 0.15 eV higher) and at Γ (one valley, 0.23 eV higher). Here k is in the reciprocal axes of the conventional cell. Valleys with a barrier of under 15 meV between them count as one. Where two bands cross, the interpolation can make the crossing look like a valley.", "The sums count the calculated bands' states within 1.2 eV of the band edges, with BoltzTraP2's limit on the Fermi function's argument (fd._FD_XMAX) set to 60. For the second set, our script finds the mean squared velocity at each energy in bins of 0.005 meV, on up to eight randomly shifted k-meshes.", "BoltzTraP2 interpolated the bands from 203 k-points that symmetry leaves distinct, and misses further points near the edges by about 2 meV. As a check, the sums were repeated with those further points in the interpolation, with other random shifts. That changes the given tables of Seebeck coefficients and conductivities by 1% or less, with a coefficient's size taken as at least 86 μV/K and at most 500.", "The highest power factor is sought among the dopings of 10¹⁷ to 10²¹ per cm³ that give the coefficient the carriers' own sign, and leave the Fermi level within 0.5 eV of the gap. At 900 K it is still rising at one of those limits. At 300 K its coefficient is under 100 μV/K in size, so the carriers' own conduction of heat would leave a poor thermoelectric."]}, "run_times": {"this_property": ["r²SCAN+SOC single point with band energies, 7 runs (16 atoms, 45 k-points): from 8 s (bands at 9 k-points) to 34 s (bands at 82 k-points) on 16 vCPUs (AMD EPYC), summing to 2.5 min.", "Gaussian-process model of a hybrid's correction to the bands, 5 runs: 2 s each on 4 vCPUs (AMD EPYC), summing to 10 s.", "HSE06+SOC single point with band energies, 4 runs (16 atoms, 20 k-points, light settings): from 63 s (bands at 12 k-points) to 84 s (bands at 18 k-points) on 16 vCPUs (AMD EPYC), summing to 5.0 min.", "HSE06+SOC single point with band energies, 3 runs (16 atoms, 20 k-points, light settings): from 16 min to 27 min (both of those: bands at 84 k-points) on 16 vCPUs (Intel Xeon), summing to 61 min.", "BoltzTraP2, band interpolation and Boltzmann transport, 2 runs (16 atoms, 16 bands): 27 s (239 irreducible k-points) and 40 s (203 irreducible k-points) on 4 vCPUs (AMD EPYC).", "BoltzTraP2, band interpolation and search for valleys (16 atoms, 16 bands, 203 irreducible k-points): 3 s on 4 vCPUs (AMD EPYC).", "Together these used 18 vCPU-hours."]}}